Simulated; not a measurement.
{"material": "amorphous Si₅₇N₂₈H₁₅ at 2.643 g/cm³", "family": "covalent amorphous films", "design": {"base": "Si", "second": "H", "second_percent": 15, "third": "N", "third_percent": 28, "fourth": null, "fourth_percent": 0, "packing": 104}, "nominal_atomic_percent": {"H": 15.0, "N": 28.0, "Si": 57.0}, "method": "One cell of this glass, which learned potentials quenched from the melt and DFT then relaxed. One cell's values scatter about the glass's. Springs hindered gas molecules from forming while it was hot, and where there is Si they also hinder any O from bonding to C or H. The density is an input. So fast a quench leaves far more dangling bonds than a real film has, and the composition may really crystallise or unmix. VASP then calculated the cells in r²SCAN+rVV10 at one k-point, without spin. A cell counts as relaxed if no force is over 0.15 eV/Å. A learned potential proposes how the ions follow a strain or a field, and directions in which it slides are pinned. That can leave one cell's modulus a fifth too high. The moduli are Voigt's averages, an upper bound. Neighbours are counted within 0.4 Å of the sum of their covalent radii but not across four-membered rings, and their means are over the atoms other than hydrogen. The mean bond length averages each kind of bond's median, and leaves out bonds to hydrogen. The formation energy is from the elements' crystals and molecules, whose runs had their own cutoff and k-meshes, with no correction. The electrons' responses are plain r²SCAN's. The spectrum is of independent electrons on a finer mesh, with the empty bands raised by HSE06's shift. The index is at 633 nm, from ε∞ in a finite field, with that spectrum's dispersion. A defect's absorption can pull a cell's index below √ε∞.", "check_against_measurements": {"summary": "Against measurements on deposited films, at their measured densities, this method's mean error, and its root-mean-square error in a change, were: Young's modulus 15% high and 31% (9 cases, and 4 with no value); index 31% high and 76% (10 cases, and 7 with no value); dielectric constant κ 4% low and 23% (13 cases, and 1 with no value). Over amorphous materials of all sorts, they were 1% high and 2% for 50 bond lengths, and 1% high and 13% for 53 coordination numbers. The index did no better than predicting no change. No formation energy or thermal conductivity was compared.", "properties": {"Young's modulus": {"bar": "missed, with an error in a change of 31%, against a bar of 22% and 143% for predicting no change", "least_change_taken_as_resolved": "37%"}, "dielectric constant κ": {"bar": "missed, with an error in a change of 23%, against a bar of 15% and 40% for predicting no change", "least_change_taken_as_resolved": "27%"}, "mean bond length": {"bar": "missed, with an error in a change of 2.7% among films, against a bar of 2% and 22% for predicting no change", "least_change_taken_as_resolved": "4%"}, "mean coordination number": {"bar": "missed, with an error in a change of 13% (15% among films), against a bar of 10% and 69% for predicting no change", "least_change_taken_as_resolved": "17%"}}, "failed": {"refractive index": "an error in a change of 76%, against a bar of 3.5% and 18% for predicting no change"}}, "atoms_in_the_cell": {"H": 16, "N": 32, "Si": 64}, "density_g_per_cm3": 2.643, "youngs_modulus_gpa": 161.368, "mean_coordination": 3.698, "mean_bond_length_angstrom": 1.992, "formation_energy_ev_per_atom": -0.379, "pressure_gpa": 4.972, "static_dielectric_constant": 12.298, "refractive_index": 3.144, "bulk_modulus_gpa": 115.78, "shear_modulus_gpa": 63.645, "electronic_dielectric_constant": 8.816, "hse06_gap_between_levels_at_gamma_ev": 1.04, "failures": [], "structure_from_the_learned_potential": {"cubic_cell_side_angstrom": 11.243, "positions_angstrom": {"H": [[0.105, 2.191, 3.412], [10.921, 10.294, 3.523], [9.87, 9.314, 11.099], [1.819, 0.21, 4.34], [9.343, 0.009, 7.42], [0.855, 10.035, 7.878], [9.341, 5.379, 8.239], [0.918, 2.084, 5.444], [3.452, 3.607, 0.061], [11.021, 3.763, 7.162], [10.815, 1.438, 7.048], [5.496, 3.341, 0.451], [3.868, 11.192, 5.616], [4.712, 8.286, 8.915], [4.533, 2.675, 9.404], [0.506, 0.852, 11.032]], "N": [[6.963, 3.004, 4.924], [7.247, 3.71, 2.288], [6.527, 7.333, 4.21], [10.224, 2.67, 9.294], [7.437, 3.004, 9.471], [3.614, 0.498, 8.091], [10.086, 4.03, 2.079], [5.187, 5.141, 5.38], [0.91, 9.864, 0.967], [6.363, 9.525, 3.036], [6.119, 1.111, 3.175], [8.557, 2.821, 7.03], [5.587, 11.162, 10.061], [5.528, 9.967, 7.267], [1.759, 2.795, 8.701], [8.258, 4.979, 11.239], [0.887, 3.196, 0.102], [4.336, 2.295, 5.071], [3.311, 9.562, 10.697], [3.035, 1.149, 10.692], [8.498, 0.419, 9.837], [4.652, 10.937, 1.409], [6.07, 7.189, 7.086], [5.815, 3.51, 7.345], [7.889, 5.405, 5.983], [9.799, 3.737, 4.803], [8.787, 1.714, 3.115], [6.543, 0.908, 7.585], [10.167, 11.2, 1.547], [4.964, 7.641, 1.511], [7.448, 11.21, 1.039], [8.864, 2.286, 0.5]], "Si": [[1.567, 9.489, 10.519], [3.526, 10.997, 2.791], [10.78, 6.631, 0.512], [0.543, 0.386, 1.191], [7.619, 8.352, 10.12], [6.001, 6.408, 0.844], [4.872, 8.4, 7.452], [9.396, 7.78, 2.45], [3.549, 8.204, 0.613], [8.808, 0.933, 1.543], [2.68, 8.654, 6.483], [0.351, 8.381, 5.899], [2.518, 2.531, 0.423], [8.317, 6.731, 0.494], [1.882, 4.504, 5.566], [7.661, 8.649, 3.829], [9.499, 8.214, 6.85], [8.491, 9.898, 5.579], [3.829, 4.439, 2.793], [6.48, 11.029, 6.219], [8.791, 2.107, 10.092], [10.068, 2.871, 3.371], [3.71, 5.718, 4.685], [2.912, 2.906, 4.211], [1.58, 7.24, 3.053], [5.474, 3.473, 5.655], [1.062, 0.626, 5.591], [8.302, 3.773, 5.628], [8.599, 3.812, 1.217], [10.158, 2.646, 7.57], [2.123, 9.197, 2.154], [10.833, 5.073, 5.32], [10.718, 10.345, 4.992], [7.301, 4.699, 9.832], [10.874, 7.033, 4.124], [7.211, 10.771, 10.614], [5.273, 0.048, 8.371], [2.445, 4.15, 7.785], [2.167, 1.561, 2.448], [0.303, 7.633, 9.825], [3.364, 7.954, 4.394], [10.374, 9.502, 1.239], [5.012, 0.733, 4.501], [0.675, 10.986, 9.036], [5.755, 4.25, 1.603], [2.402, 1.235, 9.071], [6.186, 10.98, 2.144], [2.827, 6.201, 10.847], [2.163, 5.485, 1.721], [0.224, 4.471, 1.128], [7.085, 2.494, 7.858], [4.99, 5.651, 10.046], [4.134, 11.064, 11.039], [6.512, 6.773, 8.745], [9.64, 10.853, 8.823], [1.253, 5.658, 9.156], [9.294, 5.975, 6.858], [6.443, 6.295, 5.625], [5.319, 8.14, 3.168], [2.864, 10.978, 6.698], [0.483, 3.462, 9.709], [9.59, 8.605, 9.033], [4.62, 3.88, 8.539], [7.214, 2.375, 3.373]]}}, "structure_relaxed_by_dft": {"cubic_cell_side_angstrom": 11.243, "positions_angstrom": {"H": [[0.126, 2.157, 3.505], [10.797, 10.533, 3.529], [9.87, 9.22, 11.089], [1.786, 0.126, 4.316], [9.391, 0.026, 7.441], [0.897, 10.131, 7.833], [9.369, 5.433, 8.23], [1.053, 2.091, 5.46], [3.459, 3.623, 0.049], [11.021, 3.787, 7.137], [10.831, 1.452, 7.006], [5.5, 3.224, 0.486], [3.89, 11.128, 5.611], [4.597, 8.276, 8.928], [4.561, 2.663, 9.426], [0.48, 0.876, 11.0]], "N": [[6.935, 3.018, 4.917], [7.284, 3.671, 2.274], [6.453, 7.359, 4.282], [10.234, 2.67, 9.272], [7.468, 3.0, 9.48], [3.605, 0.486, 8.09], [10.144, 3.994, 2.082], [5.134, 5.151, 5.449], [0.941, 9.848, 0.917], [6.277, 9.538, 3.084], [6.111, 1.106, 3.208], [8.556, 2.818, 7.019], [5.594, 11.146, 10.08], [5.506, 9.968, 7.284], [1.789, 2.817, 8.681], [8.32, 4.963, 0.004], [0.897, 3.207, 0.077], [4.295, 2.299, 5.081], [3.331, 9.553, 10.698], [3.045, 1.163, 10.695], [8.51, 0.401, 9.835], [4.622, 10.967, 1.425], [6.053, 7.218, 7.128], [5.831, 3.498, 7.356], [7.852, 5.413, 6.004], [9.761, 3.761, 4.788], [8.804, 1.679, 3.128], [6.525, 0.912, 7.61], [10.151, 11.118, 1.49], [5.003, 7.621, 1.494], [7.424, 11.204, 1.059], [8.908, 2.251, 0.509]], "Si": [[1.596, 9.475, 10.466], [3.486, 11.022, 2.798], [10.839, 6.678, 0.483], [0.507, 0.358, 1.147], [7.683, 8.363, 10.172], [6.064, 6.369, 0.868], [4.819, 8.41, 7.467], [9.222, 7.875, 2.549], [3.577, 8.198, 0.624], [8.816, 0.887, 1.548], [2.648, 8.646, 6.419], [0.303, 8.41, 5.812], [2.524, 2.546, 0.427], [8.39, 6.747, 0.56], [1.847, 4.521, 5.543], [7.578, 8.696, 3.92], [9.48, 8.242, 6.855], [8.445, 9.936, 5.632], [3.903, 4.42, 2.778], [6.458, 11.041, 6.25], [8.821, 2.091, 10.1], [10.084, 2.85, 3.392], [3.695, 5.707, 4.657], [2.897, 2.93, 4.168], [1.505, 7.223, 2.923], [5.448, 3.476, 5.671], [1.087, 0.617, 5.58], [8.271, 3.784, 5.631], [8.651, 3.788, 1.221], [10.168, 2.655, 7.543], [2.133, 9.199, 2.147], [10.802, 5.111, 5.275], [10.653, 10.424, 4.99], [7.344, 4.694, 9.857], [10.819, 7.036, 4.031], [7.231, 10.733, 10.628], [5.265, 0.045, 8.403], [2.491, 4.162, 7.752], [2.096, 1.563, 2.446], [0.365, 7.603, 9.771], [3.283, 7.92, 4.316], [10.397, 9.379, 1.222], [4.991, 0.743, 4.521], [0.696, 11.017, 9.047], [5.798, 4.203, 1.574], [2.415, 1.257, 9.073], [6.156, 10.981, 2.167], [2.874, 6.187, 10.842], [2.234, 5.448, 1.707], [0.256, 4.497, 1.113], [7.1, 2.485, 7.874], [5.04, 5.648, 10.035], [4.136, 11.072, 11.047], [6.532, 6.812, 8.781], [9.675, 10.844, 8.839], [1.313, 5.655, 9.126], [9.274, 6.001, 6.838], [6.398, 6.307, 5.677], [5.268, 8.125, 3.183], [2.873, 10.957, 6.694], [0.49, 3.478, 9.681], [9.63, 8.597, 9.043], [4.645, 3.862, 8.549], [7.227, 2.355, 3.382]]}}, "run_times": ["melt and quenches on learned NEPs in LAMMPS, and an anneal on PET-MAD-S 1.6, 6 runs (111 to 112 atoms): 3,337 to 4,588 s each on 4 vCPUs (AMD EPYC, Intel Xeon).", "r²SCAN+rVV10 relaxation in VASP, 6 runs (111 to 112 atoms): 277 to 722 s each on 16 vCPUs (AMD EPYC).", "r²SCAN response to a field in VASP, with no result: 66 s on 16 vCPUs (AMD EPYC).", "r²SCAN+rVV10 elastic constants in VASP, 6 runs (111 to 112 atoms): 583 to 1,576 s each on 16 vCPUs (AMD EPYC, Intel Xeon).", "HSE06 levels in VASP, 4 runs (111 to 112 atoms): 97 to 166 s each on 16 vCPUs (AMD EPYC, Intel Xeon).", "r²SCAN optical spectrum in VASP, 4 runs (111 to 112 atoms): 312 to 821 s each on 16 vCPUs (AMD EPYC, Intel Xeon).", "r²SCAN response to a field in VASP, 3 runs (111 to 112 atoms): 855 to 1,987 s each on 16 vCPUs (AMD EPYC, Intel Xeon).", "r²SCAN+rVV10 force constants in VASP, 3 runs (111 to 112 atoms): 536 to 571 s each on 16 vCPUs (AMD EPYC, Intel Xeon)."]}